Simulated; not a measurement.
{"series": "Core levels after adsorption of Ta(NMe2)5 on monoclinic ZrO₂(-111)", "what_changes": "how the surface is ended", "about": "These values are gathered from the members' own records, and the series may have further members that aren't given here. A pair of members is compared in the methods that have both. The methods disagree on it if two put it in opposite orders, each by more than any stated margin, and it's otherwise too close to tell if one is within that margin. Signs are counted likewise. A percentage is null where the mean size is within the margin. Agreement between methods doesn't show that they're right.", "quantities": [{"quantity": "Ta 4f7/2 binding energy from the clean face's vacuum level, in eV", "methods_and_checks": ["Plane-wave PAW DFT in VASP 6.6.1, as the difference of total energies with and without a core hole, corrected on a surface for the hole's periodic images. Each functional takes the same structure, which r²SCAN+rVV10 in our DFT code relaxed, mostly from a learned potential's proposal. Each element's binding energies are tied to one measured line, so the functionals' agreement on their size shows little, and it's their changes between members that test them. The runs have a frozen core, and on our test molecules r²SCAN's 2p shifts of Al, Si, P and S were on average 6 to 7% larger than all-electron PySCF's, by up to 0.6 eV, and some metals' were off by as large a share or more. A small shift whose initial- and final-state parts nearly cancel can be off by a larger one. A member with unlike atoms of an element gives the sort that its note names. Unless the quantity names an element, that atom can be of another element from one member to the next, as the one that binds comes first. Outside metals each face has its own zero, its vacuum level, so a change of binding energy between faces includes that of their potentials, and spectra wouldn't show it as it stands. Members can differ in their site and coverage, and their own records have the known errors."], "members": [{"member": "bare monoclinic ZrO₂(-111)", "note": "4f7/2 of Ta in Ta(NMe2)5, bonded to 5 N, and to O of the surface; its own record has a doubt; its sort is unchecked against measurements", "r²SCAN": 30.22, "HSE06": 30.22, "PBEsol": 29.69}, {"member": "hydroxylated monoclinic ZrO₂(-111), with 4.5 bridging OH per nm²", "note": "4f7/2 of Ta in Ta(NMe2)5, bonded to 5 N, and to O of the surface; its sort is unchecked against measurements", "r²SCAN": 28.57, "HSE06": 28.53, "PBEsol": 28.06}], "agreement": {"margin": 0.1, "all methods": {"on_each_member's_sign": {"agree": 2, "disagree": 0}, "on_each_pair's_order": {"agree": 1, "disagree": 0}}, "HSE06 against r²SCAN": {"on_each_member's_sign": {"agree": 2, "disagree": 0}, "on_each_pair's_order": {"agree": 1, "disagree": 0}, "mean_difference": -0.02, "mean_absolute_difference_as_percent_of_the_mean_size": 0.1, "mean_absolute_difference_in_changes_between_members_as_percent_of_their_mean_size": 2.4}, "PBEsol against r²SCAN": {"on_each_member's_sign": {"agree": 2, "disagree": 0}, "on_each_pair's_order": {"agree": 1, "disagree": 0}, "mean_difference": -0.52, "mean_absolute_difference_as_percent_of_the_mean_size": 1.8, "mean_absolute_difference_in_changes_between_members_as_percent_of_their_mean_size": 1.2}}}, {"quantity": "shift from free Ta(NMe2)5's Ta bonded to 5 N, in eV", "methods_and_checks": ["Plane-wave PAW DFT in VASP 6.6.1, as the difference of total energies with and without a core hole, corrected on a surface for the hole's periodic images. Each functional takes the same structure, which r²SCAN+rVV10 in our DFT code relaxed, mostly from a learned potential's proposal. Each element's binding energies are tied to one measured line, so the functionals' agreement on their size shows little, and it's their changes between members that test them. The runs have a frozen core, and on our test molecules r²SCAN's 2p shifts of Al, Si, P and S were on average 6 to 7% larger than all-electron PySCF's, by up to 0.6 eV, and some metals' were off by as large a share or more. A small shift whose initial- and final-state parts nearly cancel can be off by a larger one. A member with unlike atoms of an element gives the sort that its note names. Unless the quantity names an element, that atom can be of another element from one member to the next, as the one that binds comes first. Outside metals each face has its own zero, its vacuum level, so a change of binding energy between faces includes that of their potentials, and spectra wouldn't show it as it stands. Members can differ in their site and coverage, and their own records have the known errors."], "members": [{"member": "bare monoclinic ZrO₂(-111)", "note": "4f7/2 of Ta in Ta(NMe2)5, bonded to 5 N, and to O of the surface; counted from free Ta(NMe2)5's Ta bonded to 5 N; its own record has a doubt; its sort is unchecked against measurements", "r²SCAN": 0.84, "HSE06": 0.88, "PBEsol": 0.8}, {"member": "hydroxylated monoclinic ZrO₂(-111), with 4.5 bridging OH per nm²", "note": "4f7/2 of Ta in Ta(NMe2)5, bonded to 5 N, and to O of the surface; counted from free Ta(NMe2)5's Ta bonded to 5 N; its sort is unchecked against measurements", "r²SCAN": -0.81, "HSE06": -0.81, "PBEsol": -0.84}], "agreement": {"margin": 0.1, "all methods": {"on_each_member's_sign": {"agree": 2, "disagree": 0}, "on_each_pair's_order": {"agree": 1, "disagree": 0}}, "HSE06 against r²SCAN": {"on_each_member's_sign": {"agree": 2, "disagree": 0}, "on_each_pair's_order": {"agree": 1, "disagree": 0}, "mean_difference": 0.02, "mean_absolute_difference_as_percent_of_the_mean_size": 2.4, "mean_absolute_difference_in_changes_between_members_as_percent_of_their_mean_size": 2.4}, "PBEsol against r²SCAN": {"on_each_member's_sign": {"agree": 2, "disagree": 0}, "on_each_pair's_order": {"agree": 1, "disagree": 0}, "mean_difference": -0.035, "mean_absolute_difference_as_percent_of_the_mean_size": 4.2, "mean_absolute_difference_in_changes_between_members_as_percent_of_their_mean_size": 0.6}}}, {"quantity": "N 1s binding energy from the clean face's vacuum level, in eV", "methods_and_checks": ["Plane-wave PAW DFT in VASP 6.6.1, as the difference of total energies with and without a core hole, corrected on a surface for the hole's periodic images. Each functional takes the same structure, which r²SCAN+rVV10 in our DFT code relaxed, mostly from a learned potential's proposal. Each element's binding energies are tied to one measured line, so the functionals' agreement on their size shows little, and it's their changes between members that test them. The runs have a frozen core, and on our test molecules r²SCAN's 2p shifts of Al, Si, P and S were on average 6 to 7% larger than all-electron PySCF's, by up to 0.6 eV, and some metals' were off by as large a share or more. A small shift whose initial- and final-state parts nearly cancel can be off by a larger one. A member with unlike atoms of an element gives the sort that its note names. Unless the quantity names an element, that atom can be of another element from one member to the next, as the one that binds comes first. Outside metals each face has its own zero, its vacuum level, so a change of binding energy between faces includes that of their potentials, and spectra wouldn't show it as it stands. Members can differ in their site and coverage, and their own records have the known errors."], "members": [{"member": "bare monoclinic ZrO₂(-111)", "note": "1s of N in Ta(NMe2)5, bonded to 2 C and Ta, and to Zr of the surface; its own record has a doubt; its sort is unchecked against measurements", "r²SCAN": 402.64, "HSE06": 402.73, "PBEsol": 402.8}, {"member": "hydroxylated monoclinic ZrO₂(-111), with 4.5 bridging OH per nm²", "note": "1s of N in Ta(NMe2)5, bonded to 2 C and Ta; its sort is unchecked against measurements", "r²SCAN": 401.66, "HSE06": 401.67, "PBEsol": 401.86}], "agreement": {"margin": 0.1, "all methods": {"on_each_member's_sign": {"agree": 2, "disagree": 0}, "on_each_pair's_order": {"agree": 1, "disagree": 0}}, "HSE06 against r²SCAN": {"on_each_member's_sign": {"agree": 2, "disagree": 0}, "on_each_pair's_order": {"agree": 1, "disagree": 0}, "mean_difference": 0.05, "mean_absolute_difference_as_percent_of_the_mean_size": 0.0, "mean_absolute_difference_in_changes_between_members_as_percent_of_their_mean_size": 8.2}, "PBEsol against r²SCAN": {"on_each_member's_sign": {"agree": 2, "disagree": 0}, "on_each_pair's_order": {"agree": 1, "disagree": 0}, "mean_difference": 0.18, "mean_absolute_difference_as_percent_of_the_mean_size": 0.0, "mean_absolute_difference_in_changes_between_members_as_percent_of_their_mean_size": 4.1}}}, {"quantity": "shift from free Ta(NMe2)5's N bonded to 2 C and Ta, in eV", "methods_and_checks": ["Plane-wave PAW DFT in VASP 6.6.1, as the difference of total energies with and without a core hole, corrected on a surface for the hole's periodic images. Each functional takes the same structure, which r²SCAN+rVV10 in our DFT code relaxed, mostly from a learned potential's proposal. Each element's binding energies are tied to one measured line, so the functionals' agreement on their size shows little, and it's their changes between members that test them. The runs have a frozen core, and on our test molecules r²SCAN's 2p shifts of Al, Si, P and S were on average 6 to 7% larger than all-electron PySCF's, by up to 0.6 eV, and some metals' were off by as large a share or more. A small shift whose initial- and final-state parts nearly cancel can be off by a larger one. A member with unlike atoms of an element gives the sort that its note names. Unless the quantity names an element, that atom can be of another element from one member to the next, as the one that binds comes first. Outside metals each face has its own zero, its vacuum level, so a change of binding energy between faces includes that of their potentials, and spectra wouldn't show it as it stands. Members can differ in their site and coverage, and their own records have the known errors."], "members": [{"member": "bare monoclinic ZrO₂(-111)", "note": "1s of N in Ta(NMe2)5, bonded to 2 C and Ta, and to Zr of the surface; counted from free Ta(NMe2)5's N bonded to 2 C and Ta (the mean of 5 such atoms, at 402.88 eV in r²SCAN, which lie from 402.74 to 403.32); its own record has a doubt; its sort is unchecked against measurements", "HSE06": -0.22, "PBEsol": -0.25}, {"member": "hydroxylated monoclinic ZrO₂(-111), with 4.5 bridging OH per nm²", "note": "1s of N in Ta(NMe2)5, bonded to 2 C and Ta; counted from free Ta(NMe2)5's N bonded to 2 C and Ta (the mean of 5 such atoms, at 402.88 eV in r²SCAN, which lie from 402.74 to 403.32); its sort is unchecked against measurements", "r²SCAN": -1.22, "HSE06": -1.27, "PBEsol": -1.2}]}, {"quantity": "C 1s binding energy from the clean face's vacuum level, in eV", "methods_and_checks": ["Plane-wave PAW DFT in VASP 6.6.1, as the difference of total energies with and without a core hole, corrected on a surface for the hole's periodic images. Each functional takes the same structure, which r²SCAN+rVV10 in our DFT code relaxed, mostly from a learned potential's proposal. Each element's binding energies are tied to one measured line, so the functionals' agreement on their size shows little, and it's their changes between members that test them. The runs have a frozen core, and on our test molecules r²SCAN's 2p shifts of Al, Si, P and S were on average 6 to 7% larger than all-electron PySCF's, by up to 0.6 eV, and some metals' were off by as large a share or more. A small shift whose initial- and final-state parts nearly cancel can be off by a larger one. A member with unlike atoms of an element gives the sort that its note names. Unless the quantity names an element, that atom can be of another element from one member to the next, as the one that binds comes first. Outside metals each face has its own zero, its vacuum level, so a change of binding energy between faces includes that of their potentials, and spectra wouldn't show it as it stands. Members can differ in their site and coverage, and their own records have the known errors."], "members": [{"member": "bare monoclinic ZrO₂(-111)", "note": "1s of C in Ta(NMe2)5, bonded to 3 H and N; the mean of 9 at 290.31 and 1 at 290.76 in r²SCAN; its own record has a doubt; its sort is unchecked against measurements", "r²SCAN": 290.35, "HSE06": 290.4, "PBEsol": 290.31}, {"member": "hydroxylated monoclinic ZrO₂(-111), with 4.5 bridging OH per nm²", "note": "1s of C in Ta(NMe2)5, bonded to 3 H and N; the mean of 9 at 289.58 and 1 at 289.79 in r²SCAN; its sort is unchecked against measurements", "r²SCAN": 289.6, "HSE06": 289.6, "PBEsol": 289.59}], "agreement": {"margin": 0.1, "all methods": {"on_each_member's_sign": {"agree": 2, "disagree": 0}, "on_each_pair's_order": {"agree": 1, "disagree": 0}}, "HSE06 against r²SCAN": {"on_each_member's_sign": {"agree": 2, "disagree": 0}, "on_each_pair's_order": {"agree": 1, "disagree": 0}, "mean_difference": 0.025, "mean_absolute_difference_as_percent_of_the_mean_size": 0.0, "mean_absolute_difference_in_changes_between_members_as_percent_of_their_mean_size": 6.7}, "PBEsol against r²SCAN": {"on_each_member's_sign": {"agree": 2, "disagree": 0}, "on_each_pair's_order": {"agree": 1, "disagree": 0}, "mean_difference": -0.025, "mean_absolute_difference_as_percent_of_the_mean_size": 0.0, "mean_absolute_difference_in_changes_between_members_as_percent_of_their_mean_size": 4.0}}}, {"quantity": "shift from free Ta(NMe2)5's C bonded to 3 H and N, in eV", "methods_and_checks": ["Plane-wave PAW DFT in VASP 6.6.1, as the difference of total energies with and without a core hole, corrected on a surface for the hole's periodic images. Each functional takes the same structure, which r²SCAN+rVV10 in our DFT code relaxed, mostly from a learned potential's proposal. Each element's binding energies are tied to one measured line, so the functionals' agreement on their size shows little, and it's their changes between members that test them. The runs have a frozen core, and on our test molecules r²SCAN's 2p shifts of Al, Si, P and S were on average 6 to 7% larger than all-electron PySCF's, by up to 0.6 eV, and some metals' were off by as large a share or more. A small shift whose initial- and final-state parts nearly cancel can be off by a larger one. A member with unlike atoms of an element gives the sort that its note names. Unless the quantity names an element, that atom can be of another element from one member to the next, as the one that binds comes first. Outside metals each face has its own zero, its vacuum level, so a change of binding energy between faces includes that of their potentials, and spectra wouldn't show it as it stands. Members can differ in their site and coverage, and their own records have the known errors."], "members": [{"member": "bare monoclinic ZrO₂(-111)", "note": "1s of C in Ta(NMe2)5, bonded to 3 H and N; the mean of 9 at -0.36 and 1 at 0.09 in r²SCAN; counted from free Ta(NMe2)5's C bonded to 3 H and N; its own record has a doubt; its sort is unchecked against measurements", "r²SCAN": -0.32, "HSE06": -0.29, "PBEsol": -0.34}, {"member": "hydroxylated monoclinic ZrO₂(-111), with 4.5 bridging OH per nm²", "note": "1s of C in Ta(NMe2)5, bonded to 3 H and N; the mean of 9 at -1.09 and 1 at -0.88 in r²SCAN; counted from free Ta(NMe2)5's C bonded to 3 H and N; its sort is unchecked against measurements", "r²SCAN": -1.07, "HSE06": -1.09, "PBEsol": -1.06}], "agreement": {"margin": 0.1, "all methods": {"on_each_member's_sign": {"agree": 2, "disagree": 0}, "on_each_pair's_order": {"agree": 1, "disagree": 0}}, "HSE06 against r²SCAN": {"on_each_member's_sign": {"agree": 2, "disagree": 0}, "on_each_pair's_order": {"agree": 1, "disagree": 0}, "mean_difference": 0.005, "mean_absolute_difference_as_percent_of_the_mean_size": 3.6, "mean_absolute_difference_in_changes_between_members_as_percent_of_their_mean_size": 6.7}, "PBEsol against r²SCAN": {"on_each_member's_sign": {"agree": 2, "disagree": 0}, "on_each_pair's_order": {"agree": 1, "disagree": 0}, "mean_difference": -0.005, "mean_absolute_difference_as_percent_of_the_mean_size": 2.2, "mean_absolute_difference_in_changes_between_members_as_percent_of_their_mean_size": 4.0}}}, {"quantity": "shift from the substrate's own line, of a surface atom that the species has changed, in eV", "methods_and_checks": ["Plane-wave PAW DFT in VASP 6.6.1, as the difference of total energies with and without a core hole, corrected on a surface for the hole's periodic images. Each functional takes the same structure, which r²SCAN+rVV10 in our DFT code relaxed, mostly from a learned potential's proposal. Each element's binding energies are tied to one measured line, so the functionals' agreement on their size shows little, and it's their changes between members that test them. The runs have a frozen core, and on our test molecules r²SCAN's 2p shifts of Al, Si, P and S were on average 6 to 7% larger than all-electron PySCF's, by up to 0.6 eV, and some metals' were off by as large a share or more. A small shift whose initial- and final-state parts nearly cancel can be off by a larger one. A member with unlike atoms of an element gives the sort that its note names. Unless the quantity names an element, that atom can be of another element from one member to the next, as the one that binds comes first. Outside metals each face has its own zero, its vacuum level, so a change of binding energy between faces includes that of their potentials, and spectra wouldn't show it as it stands. Members can differ in their site and coverage, and their own records have the known errors."], "members": [{"member": "bare monoclinic ZrO₂(-111)", "note": "3d5/2 of surface Zr bonded to 6 O, and to N of the species; its own record has a doubt; its sort is unchecked against measurements", "r²SCAN": -0.16, "HSE06": -0.16, "PBEsol": -0.17}, {"member": "hydroxylated monoclinic ZrO₂(-111), with 4.5 bridging OH per nm²", "note": "1s of surface O bonded to H and Zr, and to Ta of the species; its sort is unchecked against measurements", "r²SCAN": 0.77, "HSE06": 0.76, "PBEsol": 0.64}], "agreement": {"margin": 0.1, "all methods": {"on_each_member's_sign": {"agree": 2, "disagree": 0}, "on_each_pair's_order": {"agree": 1, "disagree": 0}}, "HSE06 against r²SCAN": {"on_each_member's_sign": {"agree": 2, "disagree": 0}, "on_each_pair's_order": {"agree": 1, "disagree": 0}, "mean_difference": -0.005, "mean_absolute_difference_as_percent_of_the_mean_size": 1.1, "mean_absolute_difference_in_changes_between_members_as_percent_of_their_mean_size": 1.1}, "PBEsol against r²SCAN": {"on_each_member's_sign": {"agree": 2, "disagree": 0}, "on_each_pair's_order": {"agree": 1, "disagree": 0}, "mean_difference": -0.07, "mean_absolute_difference_as_percent_of_the_mean_size": 15.1, "mean_absolute_difference_in_changes_between_members_as_percent_of_their_mean_size": 12.9}}}]}